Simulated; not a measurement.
{"formula": "In2Te3", "space_group": "Cc", "property": "Pockels effect", "method": {"name": "r²SCAN perturbation theory for χ⁽²⁾, the Raman tensors and the Born charges, and r²SCAN+rVV10 finite displacements for the vibrations at Γ, in a clamped cell at 0 K and at low optical frequency", "program": "The DFT code, with our own scripts for combining those by Veithen, Gonze and Ghosez's formula", "known_error": "In our tests on three crystals whose gaps in r²SCAN are under 1.5 eV, CdSe's r was 0.9 times the measured one, GaAs's 1.4 times, and CuCl's had the wrong sign."}, "notes": ["r is in Voigt's notation, with x along a, y along b and z normal to both. Symmetry gives the entries that aren't listed, and all change sign in the inverted crystal.", "Each largest value is over all polarisations of the light and directions of the field. The field's sense, which isn't given, is the one that makes r positive, and its parts' signs follow that.", "A field E changes the refractive index n by −n³rE/2.", "The electrons' and the ions' parts are given for the six largest entries only.", "The values leave out spin–orbit coupling.", "The remaining notes are on the crystal's structure and ground state.", "Without spin–orbit coupling, a narrow gap in r²SCAN+rVV10 of a compound of Sb, Te, Hg or Tl can be too wide as well as too narrow.", "With spin–orbit coupling a gap in r²SCAN+rVV10 is usually too narrow, so it needn't be nearer the real one than the gap without."], "values": {"largest_r_pm_per_V": 21.5, "largest_n3r_pm_per_V": 599, "largest_n3r_over_the_permittivity_along_the_field_pm_per_V": 38.5, "of_the_largest_r": {"light_polarised": "at θ = 5° from z and φ = 0° from x", "field": "at θ = 4° from z and φ = 180° from x", "electrons_part_pm_per_V": 12.2, "ions_part_pm_per_V": 9.33, "clamped_permittivity_along_the_field": 16.0, "vibrations_that_give_most": [{"frequency_cm-1": 28, "part_pm_per_V": 6.96, "kinetic_energy": "73% on Te and 27% on In"}, {"frequency_cm-1": 35, "part_pm_per_V": 2.41, "kinetic_energy": "69% on Te and 31% on In"}]}, "of_the_largest_n3r_over_the_permittivity": {"light_polarised": "at θ = 3° from z and φ = 0° from x", "field": "at θ = 15° from z and φ = 0° from x", "refractive_index": 3.032, "r_pm_per_V": 20.3, "electrons_part_pm_per_V": 12.0, "ions_part_pm_per_V": 8.32, "clamped_permittivity_along_the_field": 14.7, "vibrations_that_give_most": [{"frequency_cm-1": 28, "part_pm_per_V": 6.09, "kinetic_energy": "73% on Te and 27% on In"}, {"frequency_cm-1": 35, "part_pm_per_V": 1.89, "kinetic_energy": "69% on Te and 31% on In"}]}, "r_pm_per_V": {"r33": 21.2, "r13": -8.51, "r11": 6.88, "r51": -3.58, "r53": 2.57, "r23": -2.42, "r21": 2.38, "r62": 1.79, "r42": -1.47, "r31": -0.87}, "electrons_parts_pm_per_V": {"r33": 12.2, "r13": -2.9, "r11": 4.08, "r51": -2.74, "r53": 1.09, "r23": -1.15}, "ions_parts_pm_per_V": {"r33": 9.06, "r13": -5.6, "r11": 2.79, "r51": -0.84, "r53": 1.48, "r23": -1.27}, "refractive_indices_for_light_polarised": {"at θ = 86° from z and φ = 180° from x": 2.936, "along b": 2.961, "at θ = 4° from z and φ = 0° from x": 3.032}}, "structure": {"cell": {"a": 13.137, "b": 7.614, "c": 8.373, "beta": 120.33}, "sites": [["In", "4a", 0, 0.0663, 0], ["In", "4a", 0.1612, 0.4068, 0.4978], ["Te", "4a", 0.0127, 0.4236, 0.1094], ["Te", "4a", 0.2194, 0.0806, 0.6531], ["Te", "4a", 0.3605, 0.3752, 0.1109]], "relaxed_in": "r²SCAN+rVV10", "starting_structure": "a calculated one from the Open Quantum Materials Database"}, "ground_state": {"method": "r²SCAN+rVV10", "program": "dft", "energy_above_hull_meV_per_atom": 7, "magnetic_order": "none"}, "notes_on_the_results": {"notes": ["The electrons' response keeps r²SCAN's own gap, which is about 0.9 eV on its k-mesh, though a mesh can miss the band edges. The cell is clamped, as above its acoustic resonances, so the part that a piezoelectric strain adds is left out.", "The product n³r is largest for about the same light and field as r.", "The remaining notes are on the crystal's structure and ground state.", "The crystal lies 7 meV per atom above another structure of this formula, one from our own calculations in space group Cc too but with its atoms arranged differently."]}, "run_times": {"this_property": ["r²SCAN DFPT Raman tensors and χ⁽²⁾ with their ground state (10 atoms, 3×3×3 k-mesh, 252-point k-mesh for the density and further k-points of its own for the field's response): 30 min on 16 vCPUs (Intel Xeon).", "r²SCAN+rVV10 finite-difference Γ-point phonons with their ground state (10 atoms, 64 k-points): 2.5 min on 16 vCPUs (AMD EPYC).", "r²SCAN DFPT permittivity and Born charges with their ground state (10 atoms, 64 k-points, further k-points of its own for the field's response): 99 s on 16 vCPUs (AMD EPYC).", "Together these used 9.1 vCPU-hours."]}}